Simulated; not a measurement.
{"step": "TaH3(cyclo[CCHCHCHCH])(Cp)* → TaH3(Cp)* + cyclo[CCHCHCHCH]*", "abbreviations": {"Cp": "cyclopentadienyl, C5H5"}, "face": "TaSi₂(10-12)", "about": "Part of a network of reactions for the thermal atomic layer deposition of TaSi2 on itself. The slab was cut from the crystal at rev-vdW-DF2's lattice (a = 4.800, c = 6.586 Å), and is 7.6 Å thick, with its lowest 52% of atoms held and Si outermost. In rev-vdW-DF2 it had the lowest surface energy of 24 endings of 6 low-index faces that aren't polar, each in its smallest cell, at chemical potentials midway between those of the film's equilibria with its two neighbouring solids. In rev-vdW-DF2's tests of this slab with Cl, CO and an adatom, a finer k-mesh than the energies' moved an energy of adsorption by up to 0.009 eV (0.6%), a wider cell (where the site was the same) by 0.01 eV (0.7%), and more held layers by 0.06 eV (3.8%), where the percentages are of those energies' mean size.", "method": "Plane-wave PAW DFT in our DFT code. rev-vdW-DF2 made the structures and vibrations, from starts that learned potentials proposed, and r²SCAN+rVV10, optB88-vdW and RPBE are single points on those structures. optB88-vdW is close kin to rev-vdW-DF2, so their agreement shows little, and RPBE has no dispersion, so it binds large fragments too weakly. A star marks what is adsorbed. Each fragment is alone in its cell on a clean face, where a film that grows is crowded and rough. Energies are electronic, with no zero-point energy unless they say so. The slab is Ta36Si80, with its lowest 60 atoms held, in a cell of 2.04 nm² by 25 Å, with a dipole correction. Its k-mesh is 2×2 shifted for structures and 2×2 shifted for energies, which are extrapolated from a Gaussian smearing of 0.2 eV. Each energy had a search for lower electronic states. rev-vdW-DF2's also tested for a magnet, and the other methods have spin only where it found one. Wavenumbers are with the slab held still, so by the reduced mass the stretch of a bond to one of its atoms is too low, by up to about half where that atom is much the lighter. Reactants and products are each at their lowest found, and apart, from runs that aren't among those timed here. Atoms count as bonded within 1.22 times the sum of their covalent radii plus 0.1 Å, and hollows of different stacking aren't told apart.", "search": "The learned potential PET-MAD began 32 scans, and refined the lowest, which it also tried at 24 other places. Another learned potential climbed from 32 copies of the lowest tops. DFT tried 3 of the lowest paths, and a lower one may exist. Moves between sites and conformers are taken to be faster than the step. One calculator jumped between all these structures, which is the likely cause of any warning on its trajectory's energy.", "known_errors": ["Against 15 barriers of small molecules on Ru, Rh, Ir and NiAl, derived from measurements (three are those of functionals that match molecular beams, one of them RPBE), the mean absolute error was 0.41 eV (46% of the mean size) in rev-vdW-DF2, 0.50 (55%) in r²SCAN+rVV10, 0.35 (39%) in optB88-vdW and 0.16 (18%) in RPBE. On average rev-vdW-DF2 put the 7 from the gas 0.56 eV (77%) too low, the 5 splittings on the surface 0.29 eV (31%) too low and the 3 recombinations 0.28 eV (22%) too high. In rev-vdW-DF2, 29 differences between them of over 0.2 eV (0.87 on average) were 58% off, and 86% had the right sign. So rev-vdW-DF2 missed our pass mark (0.2 eV and 25%, with differences under 50% off and 85% right in sign). RPBE met it. Trends between faces are barely tested. No measured case had a halogen, a precursor or a large ligand, or was on Mo or a silicide.", "In all 26 whole reactions that were checked against tabulated enthalpies (of metal halides, carbonyls and RuO₄), all four methods put the way from the gaseous precursor to the film too far uphill, by a mean 1.6 to 1.9 eV a molecule (47% to 57% of the mean size). Their spread doesn't show this error, and how it's shared among the steps is unknown.", "A random 162 steps were searched again on PET-MAD alone, about three times as hard and from another seed. In rev-vdW-DF2 its top was over 0.1 eV lower (about 14% of a typical barrier) in 24, and that much higher in 11. Only 10 of the lower ones were converged saddles that lead to the products, and those were at most 0.5 eV lower.", "As a test of the program alone, VASP made r²SCAN+rVV10 single points on the same structures for 1099 steps of smaller fragments without spin. Its barriers differed from our DFT code's by a mean 0.004 eV (0.6% of their mean size), and by at most 0.03."], "outcome": "The top is a saddle that was converged on DFT's forces, with a negative curvature along its mode. DFT relaxations from its two sides gave the structures before and after it. Those could stop at 0.05 eV/Å, so either may be a shelf and no true minimum.", "top_above_the_reactants_eV": {"rev-vdW-DF2": 0.61, "r²SCAN+rVV10": 0.58, "optB88-vdW": 0.55, "RPBE": 0.52, "range": "0.09 eV, 16% of their mean size (0.06 eV without RPBE)"}, "reaction_energy_eV": {"rev-vdW-DF2": -0.69, "r²SCAN+rVV10": -0.79, "optB88-vdW": -0.66, "RPBE": -0.78, "range": "0.13 eV, 18% of their mean size (0.13 eV without RPBE)", "signs": "agree"}, "rates": {"about": "By transition-state theory, at kT/h over the highest in free energy of the top and the two sides, with no tunnelling, diffusion or count of equivalent paths. Where two fragments meet, a constant is per site, and is to be multiplied by both coverages. The adsorbate's atoms vibrate harmonically on a rigid slab, with imaginary modes and those under 50 cm⁻¹ raised to that, which understates the entropy of what is loosely bound.", "°C": [200, 300, 400], "forward": {"rev-vdW-DF2_zero_point_change_to_the_top_eV": 0.01, "rev-vdW-DF2_prefactor_over_the_top_at_300_°C_per_s": "1.4e+13", "log10_rate_constant_per_s": {"rev-vdW-DF2": [6.5, 7.7, 8.5], "r²SCAN+rVV10": [6.8, 7.9, 8.7], "optB88-vdW": [7.1, 8.2, 9.0], "RPBE": [7.4, 8.4, 9.2], "range": [0.9, 0.7, 0.7], "range_without_RPBE": [0.6, 0.5, 0.5]}}, "backward": {"rev-vdW-DF2_zero_point_change_to_the_top_eV": 0.03, "rev-vdW-DF2_prefactor_over_the_top_at_300_°C_per_s": "2.3e+12", "log10_rate_constant_per_s": {"rev-vdW-DF2": [-1.8, 0.7, 2.4], "r²SCAN+rVV10": [-2.6, 0.0, 1.9], "optB88-vdW": [-0.8, 1.5, 3.1], "RPBE": [-1.8, 0.7, 2.4], "range": [1.8, 1.5, 1.2], "range_without_RPBE": [1.8, 1.5, 1.2]}}}, "in_rev-vdW-DF2": {"apart": {"TaH3(cyclo[CCHCHCHCH])(Cp)*": "Ta to 2 Si and 2 Ta; C to 1 Si and 1 Ta; C to 1 Si; H to 1 Si; H to 1 Ta; H to 2 Ta", "TaH3(Cp)*": "Ta to 3 Si and 3 Ta; H to 1 Ta; H to 2 Ta; H to 1 Si and 1 Ta", "cyclo[CCHCHCHCH]*": "C to 1 Si and 1 Ta; C to 1 Si; C to 1 Ta"}, "along_the_path": {"before": {"eV_against_the_top_on_the_structures_mesh": -0.6, "parting_Ta1–C15_Å": 2.31, "bonded": "Ta to 2 Si and 2 Ta; C to 1 Si and 1 Ta; C to 1 Si; H to 1 Si; H to 1 Ta; H to 2 Ta"}, "top": {"eV_against_the_top_on_the_structures_mesh": 0.0, "parting_Ta1–C15_Å": 3.27, "bonded": "Ta to 2 Si and 3 Ta; C to 1 Si and 1 Ta; C to 1 Si; H to 1 Si; H to 1 Ta (×2)"}, "after": {"eV_against_the_top_on_the_structures_mesh": -0.06, "parting_Ta1–C15_Å": 3.83, "bonded": "Ta to 3 Si and 3 Ta; C to 1 Si and 1 Ta; C to 1 Si; H to 1 Si; H to 1 Ta (×2)"}}, "at_the_top": {"bonds_to_the_slab_Å": {"Ta1–Si(s)": [2.46, 2.66], "Ta1–Ta(s)": [3.25, 3.51, 3.58], "C12–Si(s)": [1.84], "C12–Ta(s)": [2.7], "C19–Si(s)": [2.09], "H21–Si(s)": [1.71], "H22–Ta(s)": [1.99], "H23–Ta(s)": [1.88]}, "own_bonds_Å": {"Ta1–C2": 2.4, "Ta1–C4": 2.43, "C2–C4": 1.42, "Ta1–C6": 2.44, "C4–C6": 1.42, "Ta1–C8": 2.4, "C6–C8": 1.43, "Ta1–C10": 2.39, "C2–C10": 1.42, "C8–C10": 1.43, "C12–C13": 1.4, "C13–C15": 1.43, "C15–C17": 1.39, "C12–C19": 1.51, "C17–C19": 1.45, "Ta1–H21": 1.88, "Ta1–H22": 1.91, "Ta1–H23": 1.88}, "bader_charge_e": -1.6, "bader_charges_e": {"Ta1": 1.47, "C2": -0.15, "C4": -0.14, "C6": -0.14, "C8": -0.16, "C10": -0.14, "C12": -0.84, "C13": -0.04, "C15": -0.06, "C17": -0.05, "C19": -0.41}, "work_function_eV": {"clean": 4.95, "with_it": 4.12}, "d_band_centre_of_the_bonded_atoms_when_clean_eV": 0.61, "largest_move_of_a_slab_atom_Å": 0.27, "wavenumbers_cm-1": "35i 50 65 93 104 111 128 140 164 232 272 285 290 312 324 467 552 582 594 611 650 718 743 797 802 806 809 816 821 823 830 853 880 891 903 961 992 997 999 1017 1048 1057 1079 1086 1091 1110 1139 1192 1225 1246 1311 1346 1350 1365 1368 1391 1413 1418 1458 1717 3013 3107 3112 3120 3137 3139 3147 3150 3185", "structure_Å": "Ta1 0.00 0.00 1.36; C2 0.17 -0.11 3.76; H3 0.75 0.62 4.32; C4 0.65 -1.35 3.27; H5 1.67 -1.72 3.36; C6 -0.43 -2.03 2.65; H7 -0.40 -3.04 2.25; C8 -1.58 -1.19 2.72; H9 -2.57 -1.44 2.34; C10 -1.21 -0.01 3.43; H11 -1.88 0.82 3.68; C12 1.64 3.83 1.02; C13 0.48 3.67 1.78; H14 -0.49 4.11 1.54; C15 0.74 2.80 2.87; H16 0.02 2.57 3.65; C17 2.07 2.40 2.82; H18 2.59 1.79 3.56; C19 2.72 3.02 1.68; H20 3.66 3.53 1.91; H21 -1.31 1.35 1.33; H22 1.88 -0.24 1.18; H23 0.82 1.51 0.59; Ta(s) 0.99 2.29 -1.11; Ta(s) -2.14 -1.23 -1.22; Ta(s) 2.45 -0.55 -0.70; Si(s) -1.54 1.32 -0.36; Si(s) 0.11 -1.94 -0.14; Si(s) 1.99 4.94 -0.41; Si(s) 3.40 1.83 0.10"}}, "notes": ["Whatever has over nine atoms other than H is in a wider cell than the rest. Each energy is taken against its own cell's clean slab."], "doubts": ["Some of these results are doubtful; see the notes after them."], "notes_on_the_results": {"doubts": ["TaH3(Cp)* moves an atom of the slab by 1.56 Å, so it doesn't simply lie on the face as that was cut."]}, "run_times": ["a search for a fragment's poses with the learned potential PET-MAD (139 atoms): 1,864 s on 16 vCPUs (Intel Xeon).", "a search for a step's saddles with the learned potential PET-MAD (139 atoms): 2,794 s on 16 vCPUs (Intel Xeon).", "rev-vdW-DF2 search for a saddle and its ends in our DFT code, with the learned potential PET-MAD choosing the steps, 2 runs (139 atoms): 2,518 to 5,927 s each on 16 vCPUs (Intel Xeon).", "rev-vdW-DF2 relaxation of a slab in our DFT code (116 atoms): 125 s on 16 vCPUs (AMD EPYC).", "rev-vdW-DF2 single point on a slab in our DFT code, with a search for lower electronic states, 3 runs (116 to 139 atoms): 76 to 1,461 s each on 16 vCPUs (AMD EPYC, Intel Xeon).", "r²SCAN+rVV10 single point on a slab in our DFT code, with a search for lower electronic states, 2 runs (116 to 139 atoms): 307 to 455 s each on 16 vCPUs (AMD EPYC, Intel Xeon).", "optB88-vdW single point on a slab in our DFT code, with a search for lower electronic states, 2 runs (116 to 139 atoms): 67 to 105 s each on 16 vCPUs (AMD EPYC).", "RPBE single point on a slab in our DFT code, with a search for lower electronic states, 2 runs (116 to 139 atoms): 66 to 127 s each on 16 vCPUs (AMD EPYC, Intel Xeon).", "searches for saddles and their ends with a learned potential, and not DFT (139 atoms): 50 s on one shared H100.", "rev-vdW-DF2 force constants of an adsorbate by finite differences in our DFT code, 4 runs (139 atoms): 1,918 to 3,914 s each on 16 vCPUs (Intel Xeon)."]}